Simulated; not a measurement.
{"film": "CoAl", "face": "CoAl(110)", "precursor": "Co2(CO)8", "co_reactants": ["Al(CH3)2Cl", "H2"], "about": "A calculated cycle of thermal atomic layer deposition (ALD), in growth on one face of the film itself, so it says nothing of nucleation on another material. Its values are calculated, and use a measurement only where they say so. The precursor and the process may never have been tried, and volatility wasn't calculated. * marks an adsorbed species, (g) a gas and (s) a solid. Formulas show which atoms are joined, and no multiple bonds.", "caveat": "In rev-vdW-DF2's tests of this slab with Cl, CO and an adatom, a finer k-mesh than the energies' moved an energy of adsorption by up to 0.02 eV (0.8%), a wider cell (where the site was the same) by 0.006 eV (0.3%), and more held layers by 0.04 eV (1.9%), where the percentages are of those energies' mean size. The clean slab has no moment in rev-vdW-DF2, but r²SCAN+rVV10 has a magnetic state that is 41 meV an atom lower, which isn't used.", "series": ["Thermal ALD on CoAl(110) with Al(CH3)2Cl and then H2, in which the metal's precursor changes", "Thermal ALD on CoAl(110) from Co2(CO)8, in which the co-reactant changes", "Thermal ALD from Co2(CO)8 and Al(CH3)2Cl and then H2, in which the film or its face changes"], "conditions": "Co2(CO)8 at 10 Pa for 2 s, then Al(CH3)2Cl at 100 Pa for 10 s, then H2 at 100 Pa for 10 s, each followed by 5 s in vacuum. Single Co(CO)4 units are in equilibrium with larger molecules, which are taken to land as such units with no barrier. Single Al(CH3)2Cl units are in equilibrium with larger molecules, which are taken to land as such units with no barrier.", "method": {"slab": "The slab was cut from the crystal at rev-vdW-DF2's lattice (a = 2.839 Å), and is 6.2 Å thick, with its lowest 50% of atoms held and Al and Co outermost. It's the face that NiAl and RhAl have lowest in rev-vdW-DF2, and its surface energy is 5% above that of CoAl's own lowest, (210), at the middle of the film's range of chemical potentials.", "dft": "Plane-wave PAW DFT in our DFT code. Each adsorbed fragment and each step was calculated alone on a slab about 11 to 14 Å wide. Learned potentials proposed poses and paths, and rev-vdW-DF2 gave the structures and the adsorbates' harmonic vibrations. r²SCAN+rVV10, optB88-vdW and RPBE are single points on those. optB88-vdW is close kin to rev-vdW-DF2, so their agreement shows little. RPBE has no dispersion, and can leave a molecule unbound on those structures, which acts as a false barrier to its landing, so its kinetics means little for bulky precursors. r²SCAN+rVV10 would make this slab a magnet, so for states with a moment it ran without spin, and rev-vdW-DF2's change with spin was added. ", "network": "The steps were listed by rule: the loss of each ligand, the scissions of small fragments, chosen transfers of H and of ligands, and the ways to volatile products. A step outside that list may be faster. A metal complex or silane that any of our cycles doses is taken only in the pose in which it lands, even where a step makes it on the face. Some have a form that is lower by 0.2 to about 2 eV, so such a step can be far too slow. No step here joins C* to C2*, which can matter. The co-reactant by itself runs on all this cycle's steps, which depend on the precursor's ligands, so its own deposit, and whether growth counts as self-limited, can differ greatly between cycles on one face.", "rates": "Harmonic transition-state theory, on the adsorbates' own modes less a saddle's lowest, with those under 50 cm⁻¹ raised to that, and ideal gases with their full entropy. There's no tunnelling, and equivalent paths count once. Diffusion and a molecule's landing in its adsorbed state are assumed to have no barrier. An atom joins or leaves a solid, with no barrier, as a bare adatom. On a flat face a lone one usually lies well above the solid, so the last ligand may leave more easily at a real step or island. A metal atom can also do so with one of the face's O, as at a kink, and in a further run with one halogen. Either can give etching, which may or may not be real. Where DFT's layers of a compound film's own elements, or of Al or Zn, gather into islands, atoms also pass straight between those and the solids, which can speed etching as well as growth, though a step's values are a lone adatom's. Other atoms first have to leave theirs.", "simulation": "Our own mean-field rate equations, with 15 sites a nm² and nothing fitted to measurements, ran from the clean face for up to 100 cycles. Residues can go on building up for thousands, so even a growth that isn't marked as still changing may later fall, or stop. By-products never return, one with a metal, Si or B but no C or H leaves no faster than its vapour pressure in that functional allows (where it isn't also a reactant, and the calculated solids and 100 Pa of O2 can make it up; RPBE's is often many powers of ten above the others', and can give false etching), and the face keeps its structure. In a cycle, residues stay on top and block the face, and a solid that their chemical potentials favour is only noted. The precursor was also run by itself, on the steps that all its cycles on this face share, and once more with its metal's carbides, nitrides, oxides and phosphides free to grow and one atomic layer of the film within reach. Any carbon of its own can also become graphite, with no barrier, in a third such run, and in no other. In those three its own O, and its N except on a nitride, are crowded as its other fragments are. No other solid has a surface of its own, so the model can miss the growth of an oxide that ends a real window. The cycles ended sooner only where they repeated exactly, or were very slow to integrate. Any others are marked as still changing if their deposit varied by over 5% plus 0.005 atoms a nm² in the last 30, unless they swing. A swing's mean can depend on the time steps. The metal and each calculated compound of the film's two elements can grow, with no barrier to nucleation or to mixing, though a bare metal atom reaches a compound only through its pure solid, and one atomic layer of the earlier film can react in each cycle, or in the whole of a reactant's run by itself. Many windows rest on that depth. Bare foreign adatoms that are under 1e-20 a site name no solid, unless the face also holds islands of them, or bare carbon chains.", "crowding": "A fragment's binding weakens as in DFT's layers of it, or of one with the same two or more atoms other than H, and steeply beyond the densest, which a small cell can make too sharp for a large ligand. Any other, and NH3, is raised by the layer's spreading pressure times its van der Waals footprint, and if it's volatile by at most its binding. Any attraction in DFT's layers is left out, unless single atoms gather into islands. A gas with a calculated vapour pressure counts as volatile above 1e-4 Pa, a sharp switch that can itself start or stop the growth. Only this cycle's own layers lend their curves, so another cycle on this face may crowd the same fragment differently. A molecule that may lie on top of the layer takes almost no room, so one that evaporates slowly can pile up past a layer. A metal complex's saddle is raised as its reactants are, and any other by the mean of its two sides. There are no hydrogen bonds between unlike species, so NH3 and H2O are hindered too much. In 5678 of our rev-vdW-DF2 calculations of a fragment or a saddle in a layer of another, made after this rule was chosen, the mean rise was 0.52 eV, and 0.80 eV by this rule, whose mean error was 0.50 eV (77% of the rises' mean size). 40% of those layers were of O, CO, Cl or F, and 75% on pure metals. A full layer can jam, since a step's products need their whole size in it, which can give a false lack of growth. Growth can be very sensitive to those sizes: making one residue 7% smaller cut one cycle's a hundredfold, and giving fragments that differ only in H their own sizes, in place of one, moved some onsets by over 200 K, in several functionals alike. The model also assumes that H crowds only H, that bare metal atoms crowd only each other, that a co-reactant's own O, N, halogen, Si, B, Al or Zn species crowd only each other (but for O beside a halide or oxide precursor), and that all the rest crowd each other. In DFT's layers those groups do crowd each other. The assumption stands in for a real layer's defects and for reactions on top of it, so the groups' amounts can add up to more than a real face holds. One further run has a single group."}, "checks_against_measurements": ["This model missed our pass mark against published processes (70% of each outcome right, and temperatures within 50 K, better than guessing their median and 75% in order). So did an earlier version, whose cases guided its changes. It ran at its own doses, on flat faces, and is fitted to no case, but wasn't built blind to any. Growth counted, self-limited or not, at any temperature that the paper tried, unless one foreign solid stayed favoured. The figures are rev-vdW-DF2's. Its new cases are too few for a pass. Of 6 processes that grew the metal, it grew it in 3, but all of those are just old cases with one more dose. In 6 that grew an oxide or a nitride, it grew no metal, but nothing else either. For 7 precursors, its temperatures of decomposition were a mean 219 K from the published ones (42% of the absolute temperature; +162 K with its sign), or 120 K (23%; +40 K) if their carbon can become graphite, against 85 K for guessing their median. Many of the published ones are only upper bounds, and one is disputed. On the old cases, which are no test of the changes, it grew the metal in 19 of the 24 that did (RPBE in 4, and rev-vdW-DF2 in 2 if every adsorbate crowds every other), and wrongly in 3 of the 11 that didn't. It was off by 78 K (16%; +58 K) in 18 lowest reported temperatures of growth, against 47 K for guessing, and by 267 K (50%; +255 K) in 8 of decomposition, or 126 K (24%; +37 K) with graphite, against 86 K. Temperatures outside 50 to 650 °C count as those ends, and without graphite 9 of the 15 precursors didn't decompose below 650 °C. Most of the processes that grew the metal burn the ligands of Ru, Rh or Ir, and none confirms the model's growth from a chloride, or of a silicide or an aluminide.", "Against the tabulated enthalpies of 26 whole reactions of 12 precursors (halides, carbonyls and RuO₄), for each molecule of precursor, the mean absolute error was 1.57 eV (47% of the mean size) in rev-vdW-DF2, 1.59 (47%) in r²SCAN+rVV10, 1.94 (57%) in optB88-vdW and 1.76 (52%) in RPBE. Every one was too far uphill in every method, so the methods' spread doesn't show this error. VASP repeated three of them in all but RPBE, and was a further 0.05 to 0.36 eV uphill (2% to 13% of the error). In rev-vdW-DF2, 93 differences between them of over 0.3 eV (5.1 on average) were 15% off, and 95% had the right sign. So rev-vdW-DF2 missed our pass mark (0.5 eV and 15%). For 3 that burn two precursors' ligands, the mean absolute error was 5.53 eV (8.9% of the mean size) in rev-vdW-DF2, 4.46 (7.1%) in r²SCAN+rVV10, 5.67 (9.1%) in optB88-vdW and 4.88 (7.8%) in RPBE. So rev-vdW-DF2 missed our pass mark (the same).", "Against 15 barriers of small molecules on Ru, Rh, Ir and NiAl, derived from measurements (three are those of functionals that match molecular beams, one of them RPBE), the mean absolute error was 0.41 eV (46% of the mean size) in rev-vdW-DF2, 0.50 (55%) in r²SCAN+rVV10, 0.35 (39%) in optB88-vdW and 0.16 (18%) in RPBE. On average rev-vdW-DF2 put the 7 from the gas 0.56 eV (77%) too low, the 5 splittings on the surface 0.29 eV (31%) too low and the 3 recombinations 0.28 eV (22%) too high. In rev-vdW-DF2, 29 differences between them of over 0.2 eV (0.87 on average) were 58% off, and 86% had the right sign. So rev-vdW-DF2 missed our pass mark (0.2 eV and 25%, with differences under 50% off and 85% right in sign). RPBE met it. Trends between faces are barely tested. No measured case had a halogen, a precursor or a large ligand, or was on Mo or a silicide.", "Against 9 binding energies of H, O and small molecules on Ru, Rh and Ir, derived from measurements, the mean absolute error was 0.33 eV (29% of the mean size) in rev-vdW-DF2, 0.49 (43%) in r²SCAN+rVV10, 0.33 (29%) in optB88-vdW and 0.29 (25%) in RPBE. In rev-vdW-DF2, all of them were too strong. RPBE's error is mostly that of NH₃ and two alkanes, which it binds too weakly or not at all. In rev-vdW-DF2, 7 differences between them of over 0.2 eV (0.61 on average) were 25% off, and 100% had the right sign. So rev-vdW-DF2 missed our pass mark (0.2 eV and 25%, with differences under 50% off and 85% right in sign). Trends between faces are barely tested. No measured case had a halogen, a precursor or a large ligand, or was on Mo or a compound."], "this_network": {"fragments": 61, "steps": {"with a saddle": 82, "with no saddle on their lowest proposed path": 8, "with an estimated top": 1, "dropped, since a fragment of theirs falls apart by itself": 1}, "layers": 15}, "how_steps_are_given": "Each functional's list is the reaction energy and the barrier (electronic, in eV), and log10 of the rate constant per second at 200, 300 and 400 °C. All are for the bare face, and count from reactants that lie apart, so crowding changes them. A rate is the constant times each reactant's coverage, and a landing's is for one site at its dose's pressure. The bonds and the prefactor are rev-vdW-DF2's, and the prefactor goes with the electronic barrier at 300 °C. The lists of fastest steps rank only scissions, chosen transfers and desorption, and not additions or most other reverse steps, which may be faster.", "cycle": {"simulation": "rev-vdW-DF2's at 50 °C", "outcome": "unlimited growth, off the film's composition, with solid C favoured", "its last cycle's balance for each Co atom, to two figures, without traces but with side reactions, which an endless supply of gas can make huge": "0.5 Co2(CO)8(g) + 0.054 Al(CH3)2Cl(g) + 0.078 H2(g) → 0.035 CoAl(s) + 0.96 Co(s) + 4 CO(g) + 0.1 CH4(g)", "doubt": "For its gases to leave at 50 °C, the model's crowding has to weaken their binding: CO's by at least 1.1 eV. On a real face they may stay, or react in another way.", "route": "One closed route along that cycle's net flows, for one unit of Co. Others run beside it, so its net reaction needn't be the balance. On balance this route takes up no Al(CH3)2Cl and H2.", "net": {"reaction": "1/2 Co2(CO)8(g) → Co(s) + 4 CO(g)", "electronic energy, and free energy at 200, 300 and 400 °C with each gas at 1 bar, in eV": {"rev-vdW-DF2": [3.22, 0.56, 0.05, -0.44], "r²SCAN+rVV10": [3.19, 0.53, 0.03, -0.47], "optB88-vdW": [3.13, 0.47, -0.04, -0.53], "RPBE": [2.66, 0.0, -0.51, -1.01]}, "agreement": "The functionals disagree on the sign at 300 °C, where they differ by up to 0.56 eV, or 356% of its mean size.", "by_other_methods": {"about": "Enthalpy at 298 K, partly from measurement. The gases and the solid's free atoms are in each method, in Gaussians, with rev-vdW-DF2's vibrations. The atoms condense by their elements' measured enthalpies of sublimation (CRC Handbook, 2000), and a compound forms from its elements in rev-vdW-DF2. It has no spin–orbit coupling, whose lowering of a heavy atom would put deposition further downhill. No rate or simulation uses it. Against the tabulated enthalpies of 12 reductions of gaseous halides and oxides by H₂, the mean absolute error was 0.46 eV (20% of the mean size) in ωB97M-V, 0.55 (23%) in ωB97M(2) and 0.35 (15%) in CCSD(T). So ωB97M-V missed our pass mark (0.5 eV and 15%). On the 26 reactions by which the slabs' methods were checked, the mean absolute error was 0.72 eV (21% of the mean size) in ωB97M-V, 0.85 (25%) in ωB97M(2) and 0.32 (9.4%) in CCSD(T). On the 3 that burn ligands, the mean absolute error was 1.68 eV (2.7% of the mean size) in ωB97M-V, 1.68 (2.7%) in ωB97M(2) and 0.32 (2.1%) in CCSD(T) (on the 1 that gave a value). No scored case had Rh or Ir. The double hybrid ωB97M(2) can break down on Ni and Co complexes: it gives 4.0 eV for Ni(CO)4 → Ni + 4 CO, over twice CCSD(T)'s 1.9. No scored case had Co.", "enthalpy_at_25_°C_eV": {"ωB97M-V": 0.33, "ωB97M(2)": 4.22}}}, "doses": [{"dose": "Co2(CO)8", "sum": "1/2 Co2(CO)8(g) → Co(s) + 4 CO(g)", "steps": [{"step": "Co2(CO)8(g) → 2 Co(CO)4*", "times": "1/2", "rev-vdW-DF2": [-6.09, 0.0, 3.6, 2.5, 0.4], "r²SCAN+rVV10": [-6.67, 0.0, 2.9, 0.5, -1.3], "optB88-vdW": [-5.91, 0.0, 3.5, 2.0, -0.1], "RPBE": [-3.89, 0.0, -2.9, -4.4, -5.5]}, {"step": "Co(CO)4* → Co(CO)3* + CO*, with no saddle by assumption", "note": "Many starts of Co(CO)4* fell apart as they relaxed on the learned potential PET-MAD, so the simulation lets it split and rejoin with no saddle, beside any path that has one. DFT didn't test that.", "reaction_energy_eV": {"rev-vdW-DF2": -0.88, "r²SCAN+rVV10": -0.96, "optB88-vdW": -0.86, "RPBE": -0.92}}, {"step": "Co(CO)3* → Co(CO)2* + CO*", "rev-vdW-DF2": [-0.7, 0.38, 9.4, 10.1, 10.5], "r²SCAN+rVV10": [9.5, 10.1, 10.6], "optB88-vdW": [-0.62, 9.5, 10.2, 10.6], "RPBE": [-0.7, 0.24, 10.9, 11.3, 11.6], "bonds_at_the_saddle": "Co–O 2.69 Å", "log10_prefactor": 13.4}, {"step": "Co(CO)2* → Co(CO)* + CO*", "rev-vdW-DF2": [0.15, 0.57, 7.1, 8.1, 8.9], "r²SCAN+rVV10": [0.49, 7.9, 8.8, 9.4], "optB88-vdW": [0.09, 0.56, 7.2, 8.2, 8.9], "RPBE": [-0.08, 0.57, 7.0, 8.1, 8.8], "bonds_at_the_saddle": "Co–C 2.86 Å", "log10_prefactor": 13.1}, {"step": "Co(CO)* → Co* + CO*", "rev-vdW-DF2": [-0.53, 0.06, 11.8, 11.9, 12.0], "r²SCAN+rVV10": [-0.5, 0.07, 11.7, 11.8, 11.9], "optB88-vdW": [-0.53, 0.06, 11.8, 11.9, 12.0], "RPBE": [-0.6, 0.1, 11.4, 11.6, 11.7], "bonds_at_the_saddle": "Co–C 2.19 Å", "log10_prefactor": 12.5}, {"step": "CO* → CO(g)", "times": "4", "rev-vdW-DF2": [2.3, 2.3, -7.9, -3.8, -0.9], "r²SCAN+rVV10": [2.53, 2.53, -10.3, -5.8, -2.6], "optB88-vdW": [2.23, 2.23, -7.1, -3.2, -0.4], "RPBE": [1.9, 1.9, -3.6, -0.3, 2.1], "log10_prefactor": 16.4}, {"step": "Co* → Co(s)", "note": "r²SCAN+rVV10's energy is left out, since the adatom's borrowed change with spin wouldn't cancel against the solid's own. That functional's simulation still uses it.", "reaction_energy_eV": {"rev-vdW-DF2": -0.96, "optB88-vdW": -0.91, "RPBE": -0.7}}]}]}, "competing_reactions": {"fastest_steps_of_each_reactant_and_ligand": {"Co(CO)4*": [{"step": "Co(CO)4* → Co(CO)3* + CO*, with no saddle by assumption", "values": "as above"}, {"step": "Co(CO)4* → Co(CO)3* + CO*", "note": "Its lowest proposed path had no saddle. Any further barrier is the height of a pose on that path over the lowest one.", "rev-vdW-DF2": [-0.88, 0.1, 11.3, 11.5, 11.6], "r²SCAN+rVV10": [-0.96, 0.08, 11.5, 11.7, 11.8], "optB88-vdW": [-0.86, 0.06, 11.7, 11.9, 12.0], "RPBE": [-0.92, 0.09, 11.4, 11.6, 11.7], "log10_prefactor": 12.4}, {"step": "Co(CO)4* → Co(CO)4(g)", "rev-vdW-DF2": [3.9, 3.9, -22.2, -15.1, -10.2], "r²SCAN+rVV10": [4.07, 4.07, -24.0, -16.6, -11.4], "optB88-vdW": [3.78, 3.78, -20.9, -14.0, -9.2], "RPBE": [2.41, 2.41, -6.3, -2.0, 1.0], "log10_prefactor": 19.2}], "Al(CH3)2Cl*": [{"step": "Al(CH3)2Cl* → Al(CH3)2* + Cl*", "note": "Its lowest proposed path had no saddle. Any further barrier is the height of a pose on that path over the lowest one.", "rev-vdW-DF2": [-0.2, 0.0, 13.0, 13.1, 13.1], "r²SCAN+rVV10": [-0.26, 0.0, 13.0, 13.1, 13.1], "optB88-vdW": [-0.14, 0.0, 13.0, 13.1, 13.1], "RPBE": [-0.19, 0.0, 13.0, 13.1, 13.1], "log10_prefactor": 13.1}, {"step": "Al(CH3)2Cl* → Al(CH3)Cl* + CH3*", "rev-vdW-DF2": [-0.6, 9.9, 10.2, 10.5], "r²SCAN+rVV10": [0.09, 11.2, 11.3, 11.4], "optB88-vdW": [-0.47, 0.26, 9.4, 9.8, 10.1], "RPBE": [-0.5, 0.33, 8.6, 9.2, 9.6], "bonds_at_the_saddle": "Al–C 2.27 Å", "log10_prefactor": 12.1}, {"step": "Al(CH3)2Cl* → Al(CH3)2Cl(g)", "rev-vdW-DF2": [1.55, 1.55, 1.4, 4.2, 6.0], "r²SCAN+rVV10": [1.72, 1.72, -0.3, 2.7, 4.8], "optB88-vdW": [1.54, 1.54, 1.6, 4.3, 6.1], "RPBE": [0.54, 0.54, 12.2, 13.1, 13.1], "log10_prefactor": 17.8}], "H2*": [{"step": "H2* → H2(g)", "rev-vdW-DF2": [0.04, 0.04, 11.6, 11.5, 11.4], "r²SCAN+rVV10": [0.04, 0.04, 11.7, 11.6, 11.5], "optB88-vdW": [0.05, 0.05, 11.5, 11.4, 11.3], "RPBE": [0.0, 0.0, 12.1, 11.9, 11.8], "log10_prefactor": 11.9}, {"step": "H2* → 2 H*", "rev-vdW-DF2": [-1.43, 0.07, 10.5, 10.5, 10.6], "r²SCAN+rVV10": [-1.67, 0.01, 11.1, 11.1, 11.1], "optB88-vdW": [-1.3, 0.08, 10.3, 10.4, 10.5], "RPBE": [-1.2, 0.15, 9.6, 9.8, 10.0], "bonds_at_the_saddle": "H–H 0.76 Å", "log10_prefactor": 11.1}], "CO*": [{"step": "CO* → CO(g)", "values": "as above"}, {"step": "CO* → C* + O*", "rev-vdW-DF2": [0.25, 1.95, -8.1, -4.6, -2.2], "r²SCAN+rVV10": [0.12, 2.02, -9.0, -5.3, -2.8], "optB88-vdW": [0.19, 1.94, -8.1, -4.6, -2.2], "RPBE": [0.82, 2.34, -12.3, -8.1, -5.1], "bonds_at_the_saddle": "C–O 1.75 Å", "log10_prefactor": 12.5}], "CH3*": [{"step": "CH3* → CH2* + H*", "rev-vdW-DF2": [-0.11, 0.39, 9.9, 10.5, 10.9], "r²SCAN+rVV10": [-0.19, 0.43, 9.5, 10.2, 10.6], "optB88-vdW": [-0.01, 0.43, 9.4, 10.1, 10.6], "RPBE": [-0.02, 0.44, 9.4, 10.1, 10.5], "bonds_at_the_saddle": "C–H 1.72 Å", "log10_prefactor": 13.9}, {"step": "CH3* → CH3(g)", "rev-vdW-DF2": [2.3, 2.3, -7.2, -3.0, -0.2], "r²SCAN+rVV10": [2.32, 2.32, -7.3, -3.2, -0.3], "optB88-vdW": [2.18, 2.18, -5.8, -1.9, 0.8], "RPBE": [1.69, 1.69, -0.7, 2.3, 4.4], "log10_prefactor": 17.2}]}, "the_precursor_alone": {"about": "One dose and purge of the precursor on the clean face at 400 °C, in rev-vdW-DF2's simulation.", "gases_given_off_less_taken_up_per_nm2": {"CO(g)": 620000, "Co(CO)4(g)": -160000, "Co2(CO)8(g)": -81}, "left_on_each_nm2": {"CO*": 2.1, "Co*": 0.31, "C*": 0.08, "O*": 0.08}, "one_of_its_routes": "Co(CO)4(g) → Co(s) + 4 CO(g)", "steps": [{"step": "Co(CO)4(g) → Co(CO)4*", "rev-vdW-DF2": [-3.9, 0.0, 2.8, 3.7, 3.7], "r²SCAN+rVV10": [-4.07, 0.0, 3.7, 3.7, 3.7], "optB88-vdW": [-3.78, 0.0, 3.1, 3.7, 3.7], "RPBE": [-2.41, 0.0, 3.8, 3.7, 3.7]}, {"step": "Co(CO)4* → Co(CO)3* + CO*, with no saddle by assumption", "values": "as above"}, {"step": "Co(CO)3* → Co(CO)2* + CO*", "values": "as above"}, {"step": "Co(CO)2* → Co(CO)* + CO*", "values": "as above"}, {"step": "Co(CO)* → Co* + CO*", "values": "as above"}, {"step": "CO* → CO(g)", "times": "4", "values": "as above"}, {"step": "Co* → Co(s)", "values": "as above"}]}, "by_thermodynamics": {"about": "Each reactant's most favourable overall reaction by itself or with the film, whatever its rate, among the calculated solids and this network's gases, by rev-vdW-DF2's free energy at 300 °C.", "Co2(CO)8": {"reaction": "8/3 CoAl(s) + Co(CO)4(g) → 4/3 Al2O3(s) + 11/3 Co(s) + 4 C(s)", "electronic energy, and free energy at 200, 300 and 400 °C with each gas at 1 bar, in eV": {"rev-vdW-DF2": [-13.16, -11.29, -10.92, -10.54], "r²SCAN+rVV10": [-14.86, -12.98, -12.61, -12.24], "optB88-vdW": [-13.79, -11.92, -11.55, -11.17], "RPBE": [-9.56, -7.69, -7.32, -6.94]}, "agreement": "The functionals agree on the sign at 300 °C, where they differ by up to 5.29 eV, or 50% of its mean size."}, "Al(CH3)2Cl": {"reaction": "Al(CH3)2Cl(g) → 1/6 Al4C3(s) + 1/3 AlCl3(s) + 3/2 CH4(g)", "electronic energy, and free energy at 200, 300 and 400 °C with each gas at 1 bar, in eV": {"rev-vdW-DF2": [-1.28, -1.12, -1.09, -1.06], "r²SCAN+rVV10": [-1.42, -1.27, -1.24, -1.2], "optB88-vdW": [-1.3, -1.15, -1.12, -1.08], "RPBE": [-0.7, -0.54, -0.51, -0.48]}, "agreement": "The functionals agree on the sign at 300 °C, where they differ by up to 0.73 eV, or 74% of its mean size."}, "H2": "none"}, "decomposition_in_the_gas": {"method": "Single points in Gaussian bases in our DFT code, on PBE0-D3(BJ) structures, for the single steps that a search with the learned potential OrbMol-v2 found likeliest. Saddles have transition-state theory's rates, and bonds that break without one a ceiling, from rejoining at every collision. The rates are for 10 Pa of the vapour in 100 Pa of N2, and are forward ones alone, so less is lost where the products rejoin. Surfaces, chains and routes of several steps aren't counted, and can be far faster. Against 5 measured rates of silanes' and aluminium alkyls' eliminations at high pressure, the rates were off by a mean factor of 18.1 in ωB97M-V, 19.8 in PBE0-D3(BJ) and 86.0 in r²SCAN-D4. As free-energy barriers, in ωB97M-V, 8 differences between them of over 0.2 eV (0.68 on average) were 29% off, and 100% had the right sign. So ωB97M-V missed our pass mark (tenfold, with differences under 50% off and 85% right in sign). No transition metal's rate was checked, nor the slowing at low pressure. These rates aren't in the simulation.", "Co2(CO)8": {"fastest_at_400_°C": "Co(CO)4 → Co(CO)3 + CO", "doubts": ["Some of these results are doubtful; see the notes after them."], "log10 of a ceiling on the calculated channels' forward rate per second at 200, 300 and 400 °C": {"ωB97M-V": [3.9, 5.0, 5.7], "PBE0-D3(BJ)": [2.6, 4.2, 5.1], "r²SCAN-D4": [4.0, 2.8, 4.0], "ωB97M(2)": [-4.2, -0.1, 2.8], "CCSD(T)": [4.8, 3.4, 4.5]}, "note": "The rate also counts the bridged molecule's own channels, which fade as it splits, so it can fall with temperature.", "notes_on_the_results": {"doubts": ["ωB97M-V's energy of Co(CO)4 → Co(CO)3 + CO is 36 kJ/mol below CCSD(T)'s 147 (both electronic), so the main value is unsure.", "The energy of Co(CO)4 → Co(CO)3 + CO by ωB97M(2) lies 40 kJ/mol outside the other functionals' 111 to 160 (all electronic). Either side may be wrong."]}}, "Al(CH3)2Cl": {"fastest_at_400_°C": "Al(CH3)2Cl → Al(CH3)Cl + CH3", "doubts": ["Some of these results are doubtful; see the notes after them."], "log10 of a ceiling on the calculated channels' forward rate per second at 200, 300 and 400 °C": {"ωB97M-V": [-21.8, -14.8, -9.9], "PBE0-D3(BJ)": [-19.4, -12.7, -8.2], "r²SCAN-D4": [-18.0, -11.5, -7.2], "ωB97M(2)": [-21.3, -14.4, -9.6], "CCSD(T)": [-20.6, -13.8, -9.1]}, "notes_on_the_results": {"doubts": ["The splitting of Al2(CH3)4Cl2 isn't counted as decomposition. In ωB97M-V, 0.942% of the formula units in 10 Pa are single Al(CH3)2Cl at 100 °C, and 100% at 400 °C. The total lacks their reactions with each other, and the oligomers' own channels."]}}, "H2": {"fastest_at_400_°C": "H2 → 2 H", "log10 of a ceiling on the calculated channels' forward rate per second at 200, 300 and 400 °C": {"ωB97M-V": [-39.8, -31.6, -25.8], "PBE0-D3(BJ)": [-38.0, -30.1, -24.5], "r²SCAN-D4": [-39.4, -31.3, -25.6], "ωB97M(2)": [-39.8, -31.6, -25.8], "CCSD(T)": [-40.2, -31.9, -26.1]}}}}, "simulated_growth": {"about": "Simulated every 25 °C. Growth is the metal's atoms a nm² in the last cycle, and counts from 0.15. It's unlimited, as in chemical vapour deposition, if it's over 30 or if a dose of the precursor by itself still deposits over a quarter as much after 200 to 1,900 s of it, on the shared steps, which lack any traps or routes that this cycle's add. That deposit may then still be changing, by tenfold or more. What one reactant deposits otherwise is named at about that share, and etching is a net loss of the metal. Such rates assume an endless supply of gas. Self-limited growth needn't be saturated, since the cycle may clear the residues that stop a reactant by itself. A window is where growth is self-limited, the metal's share of the deposit is within 9 at.% of the film's, the precursor doesn't go on depositing with its residues, and no foreign solid is named. One is named only if it's favoured at the end of every dose (in unlimited growth, of the precursor's), among the elements and the incomplete set of compounds, nearly all binary, that were calculated. The face also has to hold over one atom a nm² of each of its foreign elements, even if only in whole ligands, so a solid may be favoured within a window too. Of several, the one that gains most for each of its atoms is named, though another may be more stable. All four functionals put every checked deposition from a halide, a carbonyl or RuO4 too far uphill, by about half of its enthalpy's mean size, so a lack of growth, or etching, may be false even where they agree.", "doubt": "Any metal from the precursor by itself grows at this compound face's rates, though it would soon cover the face, so such growth may be false. The precursor's carbon has no sink in the model's main runs, so any that stays shuts the face, and limits the growth by assumption. A lack of deposition by the precursor alone, or a window's upper end, is therefore no sign that it's stable. In the other limit, if its carbon can also become graphite with no barrier, which may be too easy, the precursor alone first goes on depositing at 75 °C in rev-vdW-DF2. Only bare C atoms and chains become graphite, so any other fragments can jam the face, and delay that by over 100 K.", "rev-vdW-DF2": {"outcomes": {"50 to 300 °C": "unlimited growth, off the film's composition, with solid C favoured", "325 to 650 °C": "unlimited growth, with solid C favoured"}, "°C": [100, 150, 200, 250, 300, 350, 400], "Co in a cycle": [4.4, 210, 5800, 56000, 170000, 160000, 160000], "Al in a cycle": [1.1, 330, 4900, 46000, 160000, 160000], "Co from the precursor alone, with no sink for its carbon": [6.6, 290, 5900, 63000, 170000, 160000, 160000], "Co from the precursor alone, if its residues can form solids, and its carbon graphite, with no barrier": [6.6, 290, 5900, 63000, 170000, 160000, 160000], "C left in broken ligands by its first dose": [0, 0, 0, 0, 0, 0, 0.08]}, "r²SCAN+rVV10": {"outcomes": {"50 to 75 °C": "no growth of CoAl, with solid Al2O3 favoured", "100 to 500 °C": "unlimited growth, off the film's composition, with solid C favoured", "525 to 650 °C": "unlimited growth, with solid C favoured"}, "°C": [100, 150, 200, 250, 300, 350, 400], "Co in a cycle": [160000], "Al in a cycle": [0.019, 0.86, 9.0, 140, 1500, 8900], "Co from the precursor alone, with no sink for its carbon": [160000], "Co from the precursor alone, if its residues can form solids, and its carbon graphite, with no barrier": [160000], "C left in broken ligands by its first dose": [0, 0, 0, 0, 0, 0, 0], "at_75_°C_where_the_cycles_give_no_growth": {"left_on_each_nm2": {"H*": 8.9, "CO*": 7.7, "AlH2(CH3)*": 3.9, "AlH2Cl*": 3.8}, "most_limiting_step": "CO* → CO(g), in the dose and purge of Co2(CO)8. Its barrier on the bare face is 2.53 eV. Made ten times faster both ways, it raises the growth a few cycles later from 0.035 to 0.21, the most of 5 tried that pile up no residue. Over the last 20 of 200 more cycles the mean growth is 0.21 with that haste, and 0.035 without."}}, "optB88-vdW": {"outcomes": {"50 to 325 °C": "unlimited growth, off the film's composition, with solid C favoured", "350 to 650 °C": "unlimited growth, with solid C favoured"}, "°C": [100, 150, 200, 250, 300, 350, 400], "Co in a cycle": [13, 650, 12000, 96000, 170000, 160000, 160000], "Al in a cycle": [0.92, 16, 5000, 46000, 160000, 160000], "Co from the precursor alone, with no sink for its carbon": [16, 680, 13000, 110000, 170000, 160000, 160000], "Co from the precursor alone, if its residues can form solids, and its carbon graphite, with no barrier": [16, 680, 13000, 110000, 170000, 160000, 160000], "C left in broken ligands by its first dose": [0, 0, 0, 0, 0, 0.0071, 0.052]}, "RPBE": {"outcomes": {"50 to 625 °C": "unlimited growth, off the film's composition, with solid C favoured", "650 °C": "unlimited growth, off the film's composition"}, "°C": [100, 150, 200, 250, 300, 350, 400], "Co in a cycle": [1600, 18000, 140000, 180000, 170000, 160000, 160000], "Al in a cycle": [0, 1.8, 5.6, 79, 750, 4200, 13000], "Co from the precursor alone, with no sink for its carbon": [1600, 22000, 140000, 180000, 170000, 160000, 160000], "Co from the precursor alone, if its residues can form solids, and its carbon graphite, with no barrier": [1600, 22000, 140000, 180000, 170000, 160000, 160000], "C left in broken ligands by its first dose": [0, 0, 0, 0, 0, 0, 0]}, "rev-vdW-DF2, if every adsorbate crowds every other": {"50 °C": "unlimited growth, off the film's composition, with solid Al2O3 favoured", "75 to 650 °C": "unlimited growth, off the film's composition, with solid C favoured"}, "rev-vdW-DF2, if a metal atom can join or leave the film with one halogen, as at a kink": {"50 to 300 °C": "unlimited growth, off the film's composition, with solid C favoured", "325 to 650 °C": "unlimited growth, with solid C favoured"}}, "one_simulated_cycle": {"about": "Cycle 100 of rev-vdW-DF2's simulation at 50 °C, on each nm². Only the largest amounts are given.", "doses": [{"dose": "Co2(CO)8", "gases_given_off_less_taken_up": {"CO(g)": 0.54, "H2(g)": 0.33, "Co2(CO)8(g)": -0.077}, "left_after_its_purge": {"H*": 8.8, "CO*": 6.2, "AlH2(CH3)*": 4.6, "C2H2*": 1.8, "AlH(CH3)*": 1.6, "Al(CH3)*": 0.29}, "change_in_solids": {"Co(s)": 0.065}}, {"dose": "Al(CH3)2Cl", "gases_given_off_less_taken_up": {"H2(g)": 0.39, "CO(g)": 0.06, "Al(CH3)2Cl(g)": -0.0083}, "left_after_its_purge": {"H*": 8.8, "CO*": 6.5, "AlH2(CH3)*": 4.2, "AlH(CH3)*": 1.9, "C2H2*": 1.8, "Al(CH3)*": 0.47}, "change_in_solids": {"Co(s)": 0.083}}, {"dose": "H2", "gases_given_off_less_taken_up": {"H2(g)": -0.72, "CH4(g)": 0.015, "CO(g)": 0.0065}, "left_after_its_purge": {"H*": 8.8, "CO*": 6.5, "AlH2(CH3)*": 5.1, "C2H2*": 1.8, "AlH(CH3)*": 1.2}, "change_in_solids": {}}], "atoms_still_piling_up_in_each_cycle": {"O": 0.0062}}, "simulated_window_up_to_400_°C": {"rev-vdW-DF2": "none", "r²SCAN+rVV10": "none", "optB88-vdW": "none", "RPBE": "none", "agreement": "No functional has one.", "rev-vdW-DF2, if every adsorbate crowds every other": "none", "rev-vdW-DF2, if a metal atom can join or leave the film with one halogen, as at a kink": "none"}}